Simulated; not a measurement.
{"formula": "NbFeP", "space_group": "Pnma", "property": "Seebeck coefficient against doping and temperature", "of": {"carriers": "holes"}, "method": {"name": "Boltzmann equation at a constant relaxation time, on r²SCAN's bands with spin–orbit coupling", "program": "The DFT code and BoltzTraP2 26.3.1", "known_error": "In our tests on six undoped semimetals at 300 K, it had the wrong sign in four, and missed the measured coefficients by 9 to 177 μV/K. In later tests with the DFT code on ScAs and WSi₂, whose bands overlap by over 1 eV, it had the right signs, and missed their small coefficients by up to 7 μV/K. Our only test on a doped crystal whose bands overlap by over 0.1 eV in r²SCAN was Cu₃SbSe₄, which is really a semiconductor, and there it missed measured coefficients by up to 340 μV/K."}, "notes": ["BoltzTraP2 interpolated the bands from 728 k-points that symmetry leaves distinct, and misses further points near the edges by about 2 meV.", "Each mass is that of one parabolic band with as many holes and the same conductivity or Seebeck coefficient. Those are of the holes alone, and count the undoped crystal's own among them.", "The values without an axis are for grains of all orientations side by side.", "While one sign of carrier conducts, the coefficient depends on how the relaxation time changes with energy, and not on its length. The second set of values has scattering in proportion to the density of states, which in doped crystals missed measurements by more, nearly always falling short, and sometimes had the wrong sign. Among undoped semimetals it had the measured sign in CoSi, NbP, NbAs, TaAs and ScAs, but on r²SCAN's bands not in Fe₂VAl.", "Doping only moves the Fermi level in the static crystal's bands, which is crude at 10²¹ per cm³. Phonon drag and polarons are left out, and whether the crystal can be so doped or so heated isn't calculated."], "caution": "Some of these results are doubtful; see the notes after them.", "values": {"net_doping_per_cm3": [1e+18, 1e+19, 1e+20, 1e+21], "seebeck_coefficient_microvolt_per_K": {"300 K": [-4, -4, -4, -4], "600 K": [-3, -3, -3, 0], "900 K": [1, 1, 1, 5]}, "seebeck_coefficient_with_scattering_by_density_of_states_microvolt_per_K": {"300 K": [-1, -1, -1, -8], "600 K": [-2, -2, -3, -9], "900 K": [0, 0, -1, -7]}, "seebeck_coefficient_by_axis_microvolt_per_K": {"a": {"300 K": [-2, -3, -3, -7], "600 K": [-2, -2, -2, -4], "900 K": [-1, -1, -1, -1]}, "b": {"300 K": [-11, -11, -11, -9], "600 K": [-16, -16, -15, -10], "900 K": [-14, -13, -13, -6]}, "c": {"300 K": [5, 5, 5, 4], "600 K": [13, 13, 13, 13], "900 K": [22, 22, 22, 24]}}, "conductivity_over_relaxation_time_1e18_per_ohm_m_s": {"300 K": [66, 66, 65, 64], "600 K": [65, 65, 65, 65], "900 K": [67, 67, 67, 67]}, "conductivity_over_relaxation_time_by_axis_1e18_per_ohm_m_s": {"a": {"300 K": [49, 49, 49, 47], "600 K": [48, 48, 48, 47], "900 K": [47, 47, 47, 47]}, "b": {"300 K": [83, 83, 82, 77], "600 K": [84, 84, 84, 80], "900 K": [88, 88, 87, 85]}, "c": {"300 K": [64, 64, 65, 66], "600 K": [64, 64, 65, 67], "900 K": [65, 65, 65, 68]}}, "undoped_seebeck_coefficient_microvolt_per_K": {"300 K": -4, "600 K": -3, "900 K": 1}, "undoped_seebeck_coefficient_with_scattering_by_density_of_states_microvolt_per_K": {"300 K": -1, "600 K": -2, "900 K": 0}, "undoped_seebeck_coefficient_by_axis_microvolt_per_K": {"a": {"300 K": -2, "600 K": -2, "900 K": -1}, "b": {"300 K": -11, "600 K": -16, "900 K": -14}, "c": {"300 K": 5, "600 K": 13, "900 K": 22}}, "undoped_conductivity_over_relaxation_time_1e18_per_ohm_m_s": {"300 K": 66, "600 K": 65, "900 K": 67}, "undoped_conductivity_over_relaxation_time_by_axis_1e18_per_ohm_m_s": {"a": {"300 K": 49, "600 K": 48, "900 K": 47}, "b": {"300 K": 83, "600 K": 84, "900 K": 88}, "c": {"300 K": 64, "600 K": 64, "900 K": 65}}, "undoped_carriers_of_each_sign_per_cm3": {"300 K": 1.1e+21, "600 K": 1.3e+21, "900 K": 1.6e+21}, "fermi_level_below_the_valence_band_top_eV": {"300 K": [0.22, 0.22, 0.22, 0.27], "600 K": [0.22, 0.22, 0.22, 0.27], "900 K": [0.22, 0.22, 0.22, 0.26]}, "conductivity_mass_in_electron_masses": {"300 K": [1.1, 1.1, 1.1, 1.3], "600 K": [1.2, 1.2, 1.2, 1.4], "900 K": [1.5, 1.5, 1.5, 1.6]}, "seebeck_mass_in_electron_masses": {"300 K": [1.5, 1.5, 1.5, 1.5], "600 K": [1.6, 1.6, 1.6, 1.7], "900 K": [1.8, 1.8, 1.8, 1.8]}, "highest_power_factor_over_relaxation_time_1e10_W_per_m_K2_s": {"900 K": 0.19}, "doping_at_that_power_factor_per_cm3": {"900 K": 1e+21}, "seebeck_coefficient_at_that_power_factor_microvolt_per_K": {"900 K": 5}, "overlap_of_these_bands_eV": 0.43}, "structure": {"cell": {"a": 6.12, "b": 3.577, "c": 6.892}, "sites": [["Nb", "4c", 0.0201, 0.25, 0.1774], ["Fe", "4c", 0.1407, 0.25, 0.5628], ["P", "4c", 0.2792, 0.25, 0.8828]], "relaxed_in": "r²SCAN", "starting_structure": "a calculated one from the Materials Project"}, "ground_state": {"method": "r²SCAN", "program": "dft", "energy_above_hull_meV_per_atom": 0, "magnetic_order": "none"}, "notes_on_the_results": {"notes": ["The undoped crystal's own electrons and holes change the coefficient by 10 μV/K or more up to 10²¹ per cm³ at 300 K, up to 10²¹ at 600 K and up to 10²¹ at 900 K, and the second set's often at heavier doping and lower temperature too. Those values, of which some even have their sign reversed, hang on the overlap, and on giving electrons and holes the same relaxation time. r²SCAN can close a real gap.", "The bands have an overlap of 0.43 eV, against an overlap of 0.43 eV without spin–orbit coupling. A narrow gap or an overlap can change much with the method, and these results with it.", "Within 0.3 eV of their top, the valence bands have maxima at a point near k = (0.07, 0.13, 0) (2 valleys) and at a point near k = (0.23, 0, 0) (2 valleys, 0.29 eV lower). Here k is in the reciprocal axes of the conventional cell. Valleys with a barrier of under 15 meV between them count as one.", "If the real crystal has a gap, even HSE06 may leave it too narrow or closed, since the structure was relaxed without one, which can move the bonds that set it.", "The undoped values hang on the overlap, and the coefficient above all on the assumption that electrons and holes have the same relaxation time.", "The highest power factor is sought among the dopings of 10¹⁷ to 10²¹ per cm³ that give the coefficient the carriers' own sign, and leave the Fermi level within 0.5 eV of the overlap. At 900 K it is still rising at one of those limits. At 300 and 600 K there is no such doping. At 900 K its coefficient is under 100 μV/K in size, so the carriers' own conduction of heat would leave a poor thermoelectric."]}, "run_times": {"this_property": ["r²SCAN+SOC single point with band energies, 4 runs (12 atoms, 360 k-points): from 23 s (bands at 60 k-points) to 62 s (bands at 258 k-points) on 16 vCPUs (AMD EPYC), summing to 3.2 min.", "BoltzTraP2, band interpolation and Boltzmann transport (12 atoms, 18 bands, 728 irreducible k-points): 33 s on 4 vCPUs (Intel Xeon).", "BoltzTraP2, band interpolation and search for valleys (12 atoms, 18 bands, 728 irreducible k-points): 25 s on 4 vCPUs (Intel Xeon).", "Together these used 55 vCPU-minutes."]}}